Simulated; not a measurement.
{"formula": "LaRuB4", "space_group": "Pbam", "property": "Bader charges", "method": {"name": "r²SCAN, with Bader's analysis of the density", "program": "our DFT code", "known_error": "In our tests on over 100 crystals, our DFT code's and VASP's mean charges of an element differed by 0.01 e in the median, and by about 0.3 e at most, in perchlorates, where our DFT code's match a calculation with all the electrons."}, "notes": ["Sites are numbered by element in the order of the structure's list, and are given only where an element's atoms differ by 0.05 e or more.", "A Bader charge is not an oxidation state: in a salt it's usually smaller, and in an alloy it also counts how the atoms share the space.", "Our own script averages the atoms' charges, and gives any maximum of the density on a bond between two like atoms of a non-metal or metalloid to those atoms.", "Electrons between the atoms, as in an electride, count as an atom's unless the density has a maximum there."], "structure": {"cell": {"a": 6.115, "b": 11.851, "c": 3.69}, "sites": [["La", "4g", 0.1255, 0.1508, 0], ["Ru", "4g", 0.1365, 0.4092, 0], ["B", "4h", 0.0229, 0.686, 0.5], ["B", "4h", 0.1091, 0.5444, 0.5], ["B", "4h", 0.1438, 0.9683, 0.5], ["B", "4h", 0.2217, 0.8188, 0.5]], "relaxed_in": "r²SCAN", "starting_structure": "a calculated one from the Alexandria database"}, "values": {"mean_charges_e": {"La": 1.6, "Ru": 0.1, "B": -0.43}, "charges_of_unlike_sites_e": {"B1": -0.46, "B2": -0.38, "B3": -0.43, "B4": -0.45}, "mean_basin_volumes_Å3": {"La": 17.3, "Ru": 14.4, "B": 8.8}}, "ground_state": {"method": "r²SCAN", "program": "our DFT code", "energy_above_hull_meV_per_atom": 95, "magnetic_order": "none"}, "run_times": {"this_property": ["Our DFT code, r²SCAN single point with Bader charges (24 atoms, 324 k-points): 23 s on 16 vCPUs (Intel Xeon)."]}}